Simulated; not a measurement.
{"formula": "K2Te3", "space_group": "Pnma", "property": "point defect", "of": {"defect": "O on Te's site", "site": ["Te", "4c", 0.2392, 0.25, 0.7915]}, "method": {"name": "HSE06 supercell at one k-point, with the atoms held where r²SCAN+rVV10 left them after a search in PBEsol, and corrected for its size", "program": "VASP 6.6.1, with our DFT code for the band gap and the permittivities, and pydefect 0.10.1 for the correction", "known_error": "This sort of defect wasn't checked systematically, but donors' levels deeper than 0.1 eV were 0.3 eV from measured ones on average, and anion vacancies' 0.5 eV; it binds localised holes less deeply than our study in r²SCAN, by up to 2 eV in the widest gaps."}, "notes": ["Charges from +2 to −2 were calculated, in a supercell of 60 atoms whose images lie 10.1 Å apart. There, at one mean-value k-point, away from Γ, VASP relaxed 19 defect structures with PBEsol, and then, with r²SCAN+rVV10, the best at each charge that the defect held. A relaxation stops, often at its first step in the second functional, once it is predicted to gain under 4 meV more in the first or 8 meV in the second, and that gain is counted. One that runs out of steps may have up to 50 meV left. The size correction (after Kumagai and Oba) uses a static permittivity of 5 to 20 by axis. Of three sites it is on the one that is lowest at a charge of 0, by 0.08 and 0.54 eV in PBEsol. Its other charges were started only there, and on another site its levels may differ.", "An electron that might trap itself beside it wasn't sought. Only the nearest neighbours are listed, so longer bonds may be left out.", "The remaining notes are on the crystal's structure and ground state.", "Without spin–orbit coupling, a narrow gap in r²SCAN+rVV10 of a compound of Sb, Te, Hg or Tl can be too wide as well as too narrow."], "caution": "Some of these results are doubtful; see the notes after them.", "values": {"host_band_gap_eV": 1.26, "stable_charges": null, "transition_levels": [{"charges": "+1/0", "above_valence_band_eV": null, "below_conduction_band_eV": null}, {"charges": "0/-2", "above_valence_band_eV": null, "below_conduction_band_eV": null}]}, "structure": {"cell": {"a": 15.983, "b": 10.077, "c": 4.569}, "sites": [["K", "8d", 0.1232, 0.0296, 0.2199], ["Te", "4c", 0.0169, 0.25, 0.696], ["Te", "4c", 0.2392, 0.25, 0.7915], ["Te", "4c", 0.3767, 0.25, 0.1882]], "relaxed_in": "r²SCAN+rVV10", "starting_structure": "a measured one from the Crystallography Open Database"}, "ground_state": {"method": "r²SCAN+rVV10", "program": "our DFT code", "energy_above_hull_meV_per_atom": 0, "magnetic_order": "none"}, "notes_on_the_results": {"notes": ["VASP then ran HSE06 on four of the defect's structures and on the perfect cell, with the atoms held. Those are the states that were stable in r²SCAN or might become so, and the hybrid hasn't tested any other charge. The valence-band top is the perfect cell's highest level, moved by r²SCAN's step from its k-point to the true top, and the gap of 1.3 eV is HSE06's by our DFT code. These values leave out spin–orbit coupling, which narrows the ground state's gap by 0.02 eV.", "As the Fermi level rises through the gap, the defect's charge seems to go from +1 to 0, then −2. (+1/0) isn't settled, and came out 0.07 eV above the valence-band top and 1.20 eV below the conduction-band bottom. (0/−2) isn't settled: at a charge of −1, its hole might trap itself in so polar a crystal, and no distortion that would trap it was calculated. Whatever that state's energy, the charges 0 and −2 cross 1.05 eV above the valence-band top and 0.21 eV below the conduction-band bottom. The charge of 0 may not be stable at all, since the state at a charge of −1 may lie lower.", "Counting from the valence-band top, the study from r²SCAN+rVV10's energies, in the same gap, has (+1/0) at 0.28 eV; (0/−2) unsettled at 0.94 eV. That study's energy at a charge of +1 isn't plain r²SCAN's, whose self-interaction tends to spread a carrier. The trapped hole's energy is taken from its orbital, as calculated in the same structure without that carrier.", "At a charge of 0, it has 1 Te at 1.94 Å, where Te had 1 Te at 2.85 Å, and lies 1.0 Å off the site. At a charge of +1, with one unpaired electron and 61% of the atoms' spin on one Te and one O, it has 1 Te at 1.89 Å, where Te had 1 Te at 2.85 Å, and lies 1.0 Å off the site. At a charge of −2, it has 1 Te at 1.96 Å, where Te had 1 Te at 2.85 Å, and lies 1.1 Å off the site, and one Te atom has moved 1.7 Å towards the defect's site.", "The remaining notes are on the crystal's structure and ground state.", "Learned potentials relaxed some other structures of this formula and put them higher, and DFT didn't calculate them, so one may still be lower."]}, "run_times": {"this_property": ["Our DFT code, r²SCAN single point, 2 runs (20 atoms): 26 s (60 k-points) and 32 s (16 k-points) on 4 vCPUs.", "Our DFT code, r²SCAN single point with band energies, 2 runs (20 atoms, 36 k-points): 34 s (bands at 26 k-points) and 93 s (bands at 73 k-points) on 4 vCPUs (Intel Xeon 6975P-C).", "Our DFT code, HSE06 single point with band energies (20 atoms, 20 k-points, bands at 4 k-points): 6.3 min on 32 vCPUs (Intel Xeon).", "Our DFT code, r²SCAN single point with band energies (20 atoms, 32 k-points, bands at 4 k-points): 49 s on 4 vCPUs (Intel Xeon Platinum 8488C).", "Our DFT code, r²SCAN DFPT Γ-point phonons, permittivity and Born charges with their ground state (20 atoms, 36 k-points, 312-point k-mesh for the density and further k-points of its own for the field's response): 23 s on one H100 GPU.", "pydefect, finite-size charge corrections, 31 runs: 2 to 8 s each on 4 vCPUs, summing to 1.9 min.", "Its runs, timed or not, include those on the perfect crystal, and the semilocal search for the defect's structures."]}}